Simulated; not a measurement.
{"material": "amorphous Ge₃₉Se₅₃S₈", "nominal_atomic_percent": {"Ge": 39.0, "S": 8.0, "Se": 53.0}, "how_its_cells_were_made": "A learned potential (a NEP) cooled 6 melts of about 100 atoms (starting temperature 1200 K) at 0.7 K/ps, under 0.3 GPa, and another, PET-MAD, annealed them. VASP, in r²SCAN+rVV10 without spin, then relaxed each glass's atoms and volume at 0 K. The melts were cooled under a load, which was chosen to bring six trial glasses near their measured densities. So fast a quench leaves more disorder than a real glass has, and the composition may really crystallise or unmix.", "cell": "Number 5 of 6. One cell's values scatter about the glass's.", "atoms_in_the_cell": {"Ge": 39, "S": 8, "Se": 53}, "structure": {"method": "A learned potential's quench, last relaxed in r²SCAN+rVV10 by our DFT code.", "cubic_cell_side_angstrom": 14.068, "positions_angstrom": {"Ge": [[12.63, 0.24, 1.59], [10.07, 10.75, 10.77], [1.87, 0.45, 10.6], [7.24, 12.17, 7.89], [10.89, 2.34, 3.05], [1.62, 1.44, 3.31], [1.84, 10.08, 7.66], [11.74, 5.64, 10.87], [4.53, 6.05, 14.03], [10.61, 6.8, 9.02], [7.28, 9.97, 4.84], [4.02, 5.73, 11.03], [11.15, 4.65, 14.02], [0.69, 7.19, 12.83], [11.21, 11.67, 14.04], [14.0, 8.9, 4.77], [13.54, 3.43, 5.48], [4.72, 1.35, 2.21], [7.75, 0.26, 10.48], [3.37, 5.2, 3.22], [8.38, 9.77, 13.71], [8.88, 3.34, 1.9], [10.56, 8.99, 6.65], [10.6, 9.76, 3.38], [2.3, 13.64, 0.35], [3.29, 11.86, 11.93], [0.06, 9.71, 1.01], [6.75, 4.78, 2.37], [3.0, 9.58, 10.79], [8.48, 1.32, 7.16], [9.78, 2.65, 10.4], [8.47, 5.21, 7.0], [4.21, 11.22, 6.18], [1.17, 2.46, 8.54], [4.4, 4.37, 8.32], [7.91, 3.55, 12.06], [0.49, 5.35, 4.24], [6.88, 13.68, 4.17], [8.12, 7.46, 1.99]], "S": [[5.16, 3.92, 10.41], [12.03, 11.14, 2.03], [0.66, 0.26, 8.75], [9.56, 2.87, 13.83], [7.12, 12.18, 10.15], [11.99, 13.75, 13.63], [9.98, 0.39, 10.47], [4.05, 9.65, 7.76]], "Se": [[0.66, 8.15, 6.92], [9.99, 5.52, 2.0], [6.01, 4.76, 6.68], [10.27, 6.37, 12.53], [7.92, 1.77, 4.92], [2.06, 9.05, 13.07], [13.97, 6.55, 10.71], [13.64, 4.05, 7.8], [4.92, 3.38, 3.67], [8.88, 12.09, 13.89], [8.36, 9.05, 11.5], [10.01, 8.6, 0.96], [5.3, 13.18, 6.97], [7.39, 9.88, 7.27], [1.43, 9.59, 3.12], [0.71, 13.29, 2.19], [1.4, 4.56, 2.14], [13.5, 7.2, 0.69], [8.29, 6.34, 9.15], [1.58, 2.78, 10.88], [3.69, 14.01, 3.77], [2.54, 6.15, 5.21], [4.06, 13.7, 10.55], [5.04, 10.35, 4.12], [4.33, 7.08, 2.08], [0.29, 1.23, 5.38], [10.01, 2.98, 7.94], [1.05, 12.99, 12.37], [9.27, 13.14, 7.14], [12.39, 10.5, 5.42], [11.27, 9.11, 9.14], [6.51, 9.01, 0.9], [6.87, 0.6, 1.79], [3.2, 2.59, 7.29], [11.98, 10.2, 12.41], [0.95, 10.55, 9.79], [1.93, 11.84, 6.06], [7.95, 7.72, 4.41], [6.71, 1.49, 8.7], [3.89, 11.95, 0.27], [6.86, 1.27, 12.36], [11.38, 6.57, 6.82], [5.38, 7.29, 12.21], [11.22, 3.69, 4.94], [3.04, 6.27, 8.98], [11.01, 14.02, 3.27], [12.04, 3.28, 11.04], [2.51, 5.22, 12.96], [3.3, 1.73, 0.29], [5.83, 4.1, 0.2], [8.72, 11.45, 3.71], [12.82, 6.97, 3.93], [12.86, 2.59, 1.65]]}}, "density": {"method": "The volume that VASP's r²SCAN+rVV10 gave after the learned potential's quench.", "known_error": "It was about 4% under the measured density in 32 chalcogenide glasses and films.", "g_per_cm3": 4.34}, "thermal_conductivity": {"method": "Calculated by the harmonic theory of Allen and Feldman, in r²SCAN+rVV10 without spin, by our plane-wave PAW DFT code. That relaxed the cell's atoms again at its volume, to 0.003 eV/Å, and found its force constants by perturbation theory, at 300 eV and Γ. They were interpolated to 4×4×4 wavevectors, with the long-ranged forces of the Born charges. A mode's diffusivity sums its couplings to the others by the heat flux, and we gave that sum's delta function a Gaussian's standard deviation of 0.44 meV, which is four spacings of the lower half of the modes. The modes have Bose–Einstein statistics, and the structure is frozen at every temperature. Anharmonicity, the long free paths of sound waves, any electrons' heat and a film's interfaces are left out.", "known_error": "It usually reads low, and it failed its check on changes. For about 35 chalcogenide glasses and films at room temperature, it gave a median of about 0.75 of the measured value, and 0.6 to 1.15 for eight in ten. Most bulk selenides read about 0.7, as did Ge₂Sb₂Te₅, the best-measured film, while one laboratory's films and two Te-rich glasses mostly read high. It followed the changes among bulk Ge–Ga–Se glasses, but among like tellurides it did worse than assuming none. Other temperatures are unchecked, and many such glasses soften or crystallise below 600 K.", "at_300_k_w_per_m_k": 0.173, "along_x_y_and_z_at_300_k_w_per_m_k": [0.169, 0.155, 0.196], "by_temperature_w_per_m_k": {"100 K": 0.153, "150 K": 0.164, "200 K": 0.169, "250 K": 0.172, "300 K": 0.173, "400 K": 0.175, "500 K": 0.175, "600 K": 0.176}}, "dielectric_response": {"method": "Perturbation theory in r²SCAN+rVV10 by our DFT code, on one shifted k-point, with the ions' part from the harmonic modes at Γ. One soft mode can dominate that part in a cell.", "known_error": "These weren't checked against measurements, and defect levels in a quenched cell's gap can inflate them. In 99 chalcogenide cells the electronic constant was a median 6% above that of a method in VASP, and the static one 9%. In this cell, the program warned that the k-points may be too few for this response.", "electronic_dielectric_constant": 8.2, "static_dielectric_constant": 14.1, "mean_born_charges_e": {"Ge": 2.32, "S": -1.68, "Se": -1.45}}, "run_times": ["r²SCAN+rVV10 relaxation, perturbation theory with a field and Allen–Feldman sums in our DFT code (100 atoms): 1,089 s on 16 vCPUs (AMD EPYC)."]}